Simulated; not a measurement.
{"formula": "Ni2Si", "space_group": "Pnma", "property": "dilute substitutional solute", "of": {"solute": "Pt"}, "method": {"name": "r²SCAN supercell, relaxed in a fixed cell and corrected for its strain", "program": "dft", "known_error": "In pure non-magnetic metals, plain r²SCAN missed 22 measured heats of solution by 0.13 eV on average and up to 0.5, 32 changes of volume by 0.6 Å³ and up to 3.8, with transition metals' the worst, and 18 bindings with a vacancy by 0.07 eV and up to 0.2, and all three heats at saturation were 0.3 to 0.7 eV too high; no compound was checked."}, "notes": ["One atom of Pt took the place of one of Ni or Si in a supercell of 72 atoms that repeats every 9.3 Å, and the atoms were relaxed in the fixed cell. Each of three unlike sites was calculated.", "No site between the atoms was calculated. Each relaxation kept its starting symmetry, so a lower form with less would have been missed. Zero-point motion and the entropy of vibrations are left out.", "An element's sites are numbered in the order in which the structure lists them."], "structure": {"cell": {"a": 4.935, "b": 3.698, "c": 7.006}, "sites": [["Ni", "4c", 0.042, 0.25, 0.2058], ["Ni", "4c", 0.1707, 0.25, 0.56], ["Si", "4c", 0.2102, 0.25, 0.8857]], "relaxed_in": "r²SCAN", "starting_structure": "a measured one from the Crystallography Open Database"}, "values": {"replaces": "Ni", "site": ["Ni", "4c", 0.042, 0.25, 0.2058], "heat_of_solution_from_its_element_eV": -0.56, "chemical_potential_of_the_replaced_atom_for_that_heat_from_its_element_eV": -0.64, "heat_of_solution_at_saturation_eV": 0.46, "change_of_volume_Å3_per_solute_atom": 6.3}, "ground_state": {"method": "r²SCAN", "program": "dft", "energy_above_hull_meV_per_atom": 0, "magnetic_order": "none"}, "notes_on_the_results": {"notes": ["Its heat of solution on Ni1 is −0.56 eV, counted from fcc Pt (space group Fm-3m), so dissolving it gives off heat. That is for the growth of the host that favours the solute most, with a chemical potential, counted from the element at 0 K, of −0.64 eV for Ni, in equilibrium with solid NiSi from the Materials Project. It would be −0.48 eV on Ni2 and 0.64 eV on Si, in the growth that favours each. At saturation the heat on Ni1 is 0.46 eV, with chemical potentials, counted from the elements at 0 K, of −0.51 eV for Pt and −0.13 eV for Ni, in equilibrium with solid NiPtSi from OQMD. The higher that is, the less dissolves.", "Relaxing moves the nearest atoms: 5 Si by 0.09 Å outwards on average; 8 Ni by 0.05 Å outwards on average. By the cell's stress and the host's bulk modulus, each atom of Pt would swell the crystal by 6.3 Å³, or 59% of a mean atom's volume. For the fixed cell's strain, 0.02 eV has been taken off its energy there. The Pt has next to no moment."]}, "run_times": {"this_property": ["Choice of a supercell: 2 s on 16 vCPUs (Intel Xeon).", "r²SCAN single point, 9 runs: from 42 s (12 atoms, 1,152 k-points) to 6.1 min (72 atoms, 192 k-points) on 16 vCPUs, summing to 27 min.", "r²SCAN relaxation in a fixed cell, 6 runs (72 atoms, 24 k-points): from 75 s (4 steps) to 2.2 min (5 steps) on 16 vCPUs (AMD EPYC), summing to 11 min.", "Together these used 10 vCPU-hours.", "Its runs, timed or not, include those on the perfect crystal, but not any shared ones behind its elements' energies and its competing phases."]}}